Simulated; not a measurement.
{"formula": "BaAg2Sb2", "space_group": "P4/nmm", "property": "optical response and colour of a metal", "method": {"name": "r²SCAN+rVV10", "program": "dft", "known_error": "In our tests on 21 metals, its reflectance near 633 nm missed the measured one by 4 percentage points in the median, but by 19 to 28 in copper, TiN and AuAl₂, and in an earlier test by 38 in VN."}, "notes": ["The spectrum is that of independent particles, without local fields or spin–orbit coupling. The free electrons' damping isn't calculated, but taken as 0.1 eV. The transitions between bands are smeared by 0.1 eV, and their lifetimes, which would smooth peaks and dips, are left out.", "A reflectance is a flat surface's at normal incidence, and the colour is that of its mirror reflection in daylight. They and ε are means over polarisations. The film is free-standing and has that mean ε, and the sunlight is AM1.5G. The sphere is far smaller than the wavelength, and a value for a range is a mean over photon energy. The dip is the lowest clear local minimum from 390 to 750 nm, and its place is only rough.", "r²SCAN+rVV10 puts the filled d bands of Ag too high, so any transitions from them begin too low, in a true metal by some tenths of an eV.", "The lowest plasmon is taken as the first energy at which ε₁ rises through zero with an ε₂ under 2, or under 5 if that zero is sharp. The strongest peak of energy loss can lie far higher."], "values": {"unscreened_plasma_energy_of_free_electrons_eV": 4.2, "least_unscreened_plasma_energy_over_polarisations_eV": 2.05, "polarisation_of_plasmon_and_onset": "across c", "lowest_plasmon_eV": 1.69, "interband_onset_eV": null, "width_of_clear_window_above_plasmon_eV": 0.0, "reflectance_percent": {"450 nm": 46, "550 nm": 39, "633 nm": 36, "650 nm": 34}, "permittivity_at_633_nm": {"ε1": 11, "ε2": 9.4}, "dip_in_reflectance": {"wavelength_nm": 700, "reflectance_percent": 28}, "interband_ε2": {"0.5 eV": 28, "0.75 eV": 17, "1 eV": 8.3, "1.25 eV": 4.9, "1.5 eV": 3.6, "2 eV": 10, "3 eV": 15, "5 eV": 7.1}, "colour_CIELAB": {"L*": 69, "a*": 0, "b*": -8, "C*": 8}, "sunlight_absorbed_by_an_opaque_piece_percent": 51, "daylight_through_a_10_nm_film_percent": 33, "width_of_hyperbolic_range_eV": 0.59, "absorption_of_a_small_sphere_in_water_um2_per_um3": {"400 to 700 nm": 13, "700 to 1350 nm": 11}, "mean_interband_ε2_from_800_to_2500_nm": 11}, "structure": {"origin_choice": 2, "cell": {"a": 4.807, "c": 11.6}, "sites": [["Ba", "2c", 0.25, 0.25, 0.2419], ["Ag", "2a", 0.75, 0.25, 0], ["Ag", "2c", 0.25, 0.25, 0.6338], ["Sb", "2b", 0.75, 0.25, 0.5], ["Sb", "2c", 0.25, 0.25, 0.8682]], "relaxed_in": "r²SCAN+rVV10", "starting_structure": "a calculated one, made by putting other elements into a structure from the Materials Project or the Crystallography Open Database and relaxing it with the learned potential PET-OMat"}, "ground_state": {"method": "r²SCAN+rVV10", "program": "dft", "energy_above_hull_meV_per_atom": 6, "magnetic_order": "none"}, "notes_on_the_results": {"notes": ["The free electrons' plasma energy is 4.20 eV (4.9 across c and 2.1 along c). The plasmon is given for light polarised across c, where the crystal conducts best. With the transitions between bands, the lowest plasmon lies at 1.69 eV, where that polarisation's ε₁ rises through zero and ε₂, with the free electrons' part, is 4.1. With such a loss a zero counts only if its width is under a fifth of its energy, and this one's width is 0.32 eV. By axis, the lowest plasmons are: 1.69 eV across c and none under 8 eV (a zero at 0.75 eV is too damped) along c.", "Up to 8 eV, the mean ε₂ of the transitions between bands has a local peak of 16 at 2.7 eV. For light polarised across c, the ε₂ of the transitions between bands is already over 1 at 0.3 eV, the lowest energy that is looked at, so no onset is given. It is over 1 at the plasmon, so no clear window, in which it would stay under 1, opens there.", "At 633 nm, by axis, ε is 5.5 + 6.9i across c and 23 + 14i along c. Depending on the polarisation, it reflects 29% across c and 48% along c, a contrast of 18 points by the unrounded values.", "Between 0.5 and 5 eV, a small sphere of it in water absorbs with its most prominent peak at 1.57 eV, where its cross-section for each volume is 25 μm² per μm³ and ε is −3.0 + 4.5i for the polarisation that absorbs most. By 5 eV that cross-section has risen further, to 74. The sphere's plasmon needs ε₁ near −3.5 and a small ε₂.", "From 0.91 eV to 1.50 eV the crystal is hyperbolic: ε₁ is negative for one polarisation and positive for another, and in both larger in size than ε₂. The loss matters least at 1.08 eV, where ε is −21 + 11i across c and 7.7 + 3.0i along c. Its lower end is set by the positive ε₁, and just beyond it ε is 4.1 + 4.3i along c. Its upper end is set by the negative ε₁, and just beyond it ε is −4.6 + 4.8i across c.", "The remaining notes are on the crystal's structure and ground state.", "The crystal's relaxation began in space group P2_1/m with 10 atoms in the primitive cell, and ended within 0.03 Å of the higher symmetry of space group P4/nmm.", "The crystal lies 6 meV per atom above another structure of this formula, one from our own calculations in space group C2/m."]}, "run_times": {"this_property": ["r²SCAN+rVV10 single point with independent-particle optics (10 atoms, 240 k-points, 120-point k-mesh for the optics, 164 bands, k·p interpolation between the k-points): 66 s on 16 vCPUs (AMD EPYC)."]}}